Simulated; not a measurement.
{"formula": "CuBr", "space_group": "F-43m", "property": "the band gap as a Kohn–Sham gap plus an explicit derivative discontinuity", "method": {"name": "the GLLB-SC potential, starting from the crystal as relaxed in r²SCAN", "program": "GPAW 26.7.0", "run_in": "GLLB-SC", "in_general": "Kuisma and colleagues' potential (2010) models exact exchange, and jumps when an electron is added. It runs self-consistently on the ground state's structure, in any antiferromagnetic order, without spin–orbit coupling. Against measured gaps (Tran and Blaha's list, 2017), at measured cells, ours err by 0.35 eV without bias for 29 common s–p semiconductors. They average 0.8 eV too high for 19 wide-gap insulators, and 0.9 too low for four copper(I) compounds. GPAW gives the levels and the discontinuity, and our own scripts find the band edges. Any check in JDFTx uses pseudopotentials from an atomic solver of our own, since it can't read GPAW's files."}, "values": {"band_gap_in_GLLB-SC_in_eV": 2.15, "excess_of_the_least_direct_gap_over_the_band_gap_in_GLLB-SC_in_eV": 0}, "structure": {"cell": {"a": 5.656}, "sites": [["Cu", "4a", 0, 0, 0], ["Br", "4c", 0.25, 0.25, 0.25]], "relaxed_in": "r²SCAN", "starting_structure": "a measured one from the Crystallography Open Database"}, "notes_on_the_results": {"notes": ["Band gap in GLLB-SC, by GPAW, on the structure that r²SCAN gave: 2.15 eV, direct, at Γ.", "The Kohn–Sham levels lie 1.45 eV apart, and the derivative discontinuity raises the empty ones by 0.70 eV.", "Band gap in r²SCAN itself, by our DFT code in the ground state: 0.90 eV, direct, at Γ."]}, "run_times": {"this_calculation": ["GPAW, GLLB-SC ground state and band-edge search (2 atoms, 432 k-points): 14 s on 16 vCPUs (AMD EPYC)."]}}